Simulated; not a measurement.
{"formula": "Sc4SbAs2Se", "space_group": "P2/m", "property": "Bader charges", "method": {"name": "r²SCAN, with Bader's analysis of the density", "program": "our DFT code", "known_error": "In our tests on over 100 crystals, our DFT code's and VASP's mean charges of an element differed by 0.01 e in the median, and by about 0.3 e at most, in perchlorates, where our DFT code's match a calculation with all the electrons."}, "notes": ["A Bader charge is not an oxidation state: in a salt it's usually smaller, and in an alloy it also counts how the atoms share the space.", "Our own script averages the atoms' charges, and gives any maximum of the density on a bond between two like atoms of a non-metal or metalloid to those atoms.", "Electrons between the atoms, as in an electride, count as an atom's unless the density has a maximum there.", "The values leave out spin–orbit coupling."], "values": {"mean_charges_e": {"Sc": 1.64, "Sb": -1.57, "As": -1.78, "Se": -1.43}, "mean_basin_volumes_Å3": {"Sc": 11.5, "Sb": 35.6, "As": 30.8, "Se": 30.7}}, "structure": {"cell": {"a": 6.829, "b": 3.932, "c": 6.855, "beta": 109.33}, "sites": [["Sc", "2m", 0.2477, 0, 0.7341], ["Sc", "2n", 0.2599, 0.5, 0.2677], ["Sb", "1a", 0, 0, 0], ["As", "1f", 0, 0.5, 0.5], ["As", "1g", 0.5, 0, 0.5], ["Se", "1e", 0.5, 0.5, 0]], "relaxed_in": "r²SCAN", "starting_structure": "a calculated one from the Alexandria database"}, "ground_state": {"method": "r²SCAN", "program": "our DFT code", "energy_above_hull_meV_per_atom": 22, "magnetic_order": "none"}, "run_times": {"this_property": ["Our DFT code, r²SCAN single point with Bader charges (8 atoms, 540 k-points): 11 s on 16 vCPUs (AMD EPYC)."]}}